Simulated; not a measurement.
{"formula": "Mg6AgSn", "space_group": "P-6m2", "property": "relaxed structure and formation energy", "method": {"name": "r²SCAN", "program": "dft", "known_error": "On alloys and other crystals with few anions or none in our tests, it missed measured formation enthalpies by 0.05 eV per atom and volumes by 1.5% on average. Its competing phases and elements may have used any of our builds. Put on one zero, their energies agreed within 0.13 meV per atom in nine of ten, but about one magnetic run in fifty ended in another state."}, "notes": ["A learned potential took the relaxation's first steps, and DFT finished it. No distortion of lower symmetry was looked for, except any that an order of spins or orbitals brings, so the crystal may be unstable against one.", "The values with spin–orbit coupling rest on a further run, with no atom moved. All the others leave it out.", "The hull is built from a list of measured and predicted phases of these elements, in the same method. Most of those were relaxed by a learned potential and then loosely by DFT, which in a few left the potential's cell as it was.", "In our tests the cohesive energies of 22 transition metals missed by 0.4 eV per atom on average, and a compound carries its elements' errors in proportion.", "The states at the Fermi level are averaged over about 0.1 eV.", "A label such as Mg1 counts that element's sites, in the structure's order.", "The formation energy is relative to hcp Mg, fcc Ag and grey Sn.", "r²SCAN puts grey tin, the reference for Sn, about 0.1 eV per atom too far below white tin, the metal (against the real difference in Mehl et al., arXiv:2010.07168). So a metal's formation energy can be about 0.1 eV too high for each Sn atom, as our fit to measured intermetallics also finds, with a wide scatter. That changes its energy above the hull only where elemental Sn is a competing phase."], "caution": "Some of these results are doubtful; see the notes after them.", "structure": {"cell": {"a": 6.21, "c": 5.038}, "sites": [["Mg", "3j", 0.5012, 0.4988, 0], ["Mg", "3k", 0.8377, 0.1623, 0.5], ["Ag", "1a", 0, 0, 0], ["Sn", "1d", "1/3", "2/3", 0.5]], "relaxed_in": "r²SCAN", "before_relaxation": {"source": "a calculated one from the Alexandria database", "space_group": "P-6m2", "cell": {"a": 6.271, "c": 5.043}, "sites": [["Mg", "3j", 0.5014, 0.4986, 0], ["Mg", "3k", 0.8381, 0.1619, 0.5], ["Ag", "1a", 0, 0, 0], ["Sn", "1d", "1/3", "2/3", 0.5]]}}, "values": {"formation_energy_eV_per_atom": -0.097, "energy_above_hull_meV_per_atom": 70, "cohesive_energy_eV_per_atom": 2.15, "band_gap_eV": 0.0, "states_at_fermi_level_per_eV_per_atom": 0.3, "unenhanced_sommerfeld_coefficient_mJ_per_K2_per_mol_of_atoms": 0.72, "density_g_per_cm3": 3.67, "volume_Å3_per_atom": 21.04, "magnetic_order": "none", "formation_energy_with_spin_orbit_eV_per_atom": -0.098, "band_gap_with_spin_orbit_eV": 0.0, "states_at_fermi_level_with_spin_orbit_per_eV_per_atom": 0.31, "dimensions_of_bonding": 3, "is_polar": false, "nearest_neighbours_Å": {"Mg–Mg": 3.02, "Mg–Ag": 3.06, "Mg–Sn": 3.1}, "neighbours": {"Mg1": "8 Mg (2 at 3.08, 4 at 3.10 and 2 at 3.13 Å), 2 Sn at 3.10 Å and 2 Ag at 3.11 Å [anticuboctahedron]", "Mg2": "8 Mg (2 at 3.02, 4 at 3.10 and 2 at 3.19 Å), 2 Ag at 3.06 Å and 2 Sn at 3.11 Å [anticuboctahedron]", "Ag": "12 Mg (6 at 3.06 and 6 at 3.11 Å) [anticuboctahedron]", "Sn": "12 Mg (6 at 3.10 and 6 at 3.11 Å) [anticuboctahedron]"}, "lowest_mixture_of_other_formulas": [{"formula": "Mg26Ag7", "space_group": "Fm-3", "share_of_atoms": 0.589, "formation_energy_eV_per_atom": -0.117, "structure_is_from": "the Materials Project"}, {"formula": "Mg2Sn", "space_group": "Fm-3m", "share_of_atoms": 0.375, "formation_energy_eV_per_atom": -0.26, "structure_is_from": "the Materials Project"}, {"formula": "Mg", "share_of_atoms": 0.036}], "energy_above_that_mixture_meV_per_atom": 70}, "notes_on_the_results": {"notes": ["Another structure of this formula, one from Alexandria in space group P4/mmm, lies 3 meV per atom below the crystal, which counts as a tie, and has nearly the same volume.", "No moments survive from a start with parallel spins."]}, "run_times": {"relaxation_and_ground_state": ["The learned potential PET-MAD, first guess at the structure, which DFT may not use (8 atoms): 11 s on 4 vCPUs (Intel Xeon).", "r²SCAN single point, 4 runs (8 atoms): from 8 s (252 k-points, light settings) to 31 s (640 k-points) on 4 vCPUs (Intel Xeon), summing to 74 s.", "r²SCAN relaxation (8 atoms, 288 k-points, 4 steps): 33 s on 4 vCPUs (Intel Xeon).", "r²SCAN relaxation (8 atoms, 640 k-points, 6 steps): 6 s on 16 vCPUs (AMD EPYC).", "r²SCAN single point with band energies (8 atoms, 392 k-points, bands at 136 k-points): 19 s on 4 vCPUs (Intel Xeon).", "r²SCAN single point with density of states (8 atoms, 150 k-points, 1,200-point k-mesh for the density of states): 33 s on 4 vCPUs (Intel Xeon).", "r²SCAN+SOC single point with density of states (8 atoms, 150 k-points, 1,200-point k-mesh for the density of states): 25 s on 16 vCPUs (Intel Xeon).", "Together these used 20 vCPU-minutes."]}}